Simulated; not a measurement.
{"property": "binding of a point defect to a dislocation", "host": "AlSb", "host_structure": "zinc-blende", "dislocation": "90° Shockley partial", "burgers_vector": "1/6⟨112⟩, 2.52 Å long", "line": "⟨110⟩", "glide_plane": "{111}", "core": "Sb core", "form": "glide set, with the double-period reconstruction", "defect": "Fe in place of Al", "series": ["Substitutes for Al, and its vacancy, at the 90° Shockley partial (Sb core; double period) in AlSb, by defect", "Fe in place of Al at the dislocations of AlSb, by dislocation"], "definition": "The defect's energy in the perfect crystal less that at its best place found at the core, each over the same cell without it, so that a positive value means attraction. The defect is defined by the atoms added and removed, and may take any shape. The main value has the Fermi level 40% of the way up each method's own gap, which is about as near to the middle as the clean cores stay neutral in both r²SCAN and HSE06, and on each side the charge that HSE06 makes stable there, among those found. The cores' own bands keep their filling.", "cell": "A periodic cell of 576 atoms, 17.5 Å long along the line, has two straight dislocations of opposite sign, joined by a ribbon of intrinsic stacking fault. Each lies 21 Å from the nearest other, and the cell was strained to cancel its mean stress, except along the line. The two cores are chemically unlike, and can carry opposite charges, which shifts each one's electrostatic potential. One dislocation takes the defect.", "method": "Plane-wave PAW DFT in our DFT code, at 0 K, with no vibrations or spin–orbit coupling. Every run has a cutoff of 330 eV (the middle of its fade, and below the program's default for many elements), with our DFT code's larger frozen core for Sb, and Gaussian smearing of 0.01 eV. r²SCAN relaxed the structures, at its own lattice. The values in HSE06 and a dielectric-dependent r²SCAN hybrid (9.7% exact exchange, which is 1/ε∞ in r²SCAN) are single points on those. Each supercell's energy follows our DFT code's search for lower electronic states, magnetic ones included. The reference is a perfect supercell of 576 atoms with the same length along the line. Forces are under 0.02 eV/Å, at the k-point (¼, ¼, ¼). Charged cells have Kumagai and Oba's correction, with r²SCAN's static permittivity (a mean of 11.6), and the two cells are aligned by the potential at the atoms farthest from the cores. A charge counts only where our own test finds its carriers bound to the defect, and not spread through the cell or along a core. A carrier that only a hybrid's own relaxation would trap is missed.", "search": "At the core the learned potential PET-OMat made 65 relaxations, from unlike sites and from random leaps. At each charge of the main search another learned potential relaxed 45 starts. DFT relaxed 20 structures: the lowest of those and some sites picked for their strain or bonding, and at other charges its own lowest and some with a bond opened. The perfect crystal was searched likewise, with 7 in DFT.", "known_errors": "This kind of calculation missed its small check against measurements. In Si, r²SCAN binds neutral O 44% and neutral B 90% more strongly than measured, and neutral Au 53% more weakly, though measurements average over sites. A weaker check of sites, mostly against images of nitride alloys, passed with 9 of 10: in eight cases in GaN, AlN and diamond (four from one experiment) r²SCAN puts the solute on the observed side of the core, as its size alone would, and in GaN it picks the dislocation that gathers more Al, but not the one that gathers more Mg. Binding energies in other hosts, and the charge levels, are unchecked. In 15 repeats, a cell with 1.8 times the atoms changed r²SCAN's binding by 0.025 eV (3%) on average, and by up to 0.08 eV (20%) for a charged dopant in GaAs. In 5, a longer line changed it by 0.016 eV (1%) on average. In 29 random cases, two searches from different seeds, one twice as wide and neither with exchanges of atoms, gave main values within 0.05 eV in 25. For a vacancy and an interstitial in SiC they differed by 0.6 and 0.7 eV (19 and 66%). In 6 cases the energy at some charge differed by over 0.1 eV, so the other charges and the levels are less sure. On 67 bindings in 14 semiconductors, r²SCAN in VASP differed by 0.024 eV (2%) on average, and at most by 0.18 eV (43%), for Cu in InP. That leaves out five in which VASP ended in another spin state, and those in which it gave no value. In 58 tests of r²SCAN, PBEsol and RPBE on small cells, these settings gave forces within 0.5% of those at 600 eV with the default cores.", "doubts": ["A charged defect's binding here includes the electrostatic potential of a charged line, which depends on the distance to the other core, and in a real crystal on its screening."], "charge": {"at_the_core": -1, "in_the_perfect_crystal": -1}, "binding_energy_eV": {"r²SCAN": 0.74, "HSE06": 0.71, "dielectric-dependent r²SCAN hybrid": 0.74}, "agreement": "All find attraction. They span 0.03 eV, or 4% of their mean size.", "by_charge": {"+1": {"r²SCAN at the core": "leaves holes in a band", "r²SCAN in the perfect crystal": "4 Sb + 2 Al at 2.55–3.00 Å, 2.0 μB, and metastable, as freeing carriers to a band gains 2.23 eV"}, "0": {"r²SCAN at the core": "4 Sb at 2.59–2.60 Å, 5.0 μB, and metastable, as freeing carriers to a band gains 0.19 eV", "r²SCAN in the perfect crystal": "4 Sb at 2.64 Å, 5.0 μB"}, "−1": {"r²SCAN at the core": "4 Sb at 2.65–2.67 Å, 4.0 μB", "r²SCAN in the perfect crystal": "4 Sb at 2.63 Å, 4.0 μB", "binding_eV": {"r²SCAN": 0.74, "HSE06": 0.71}}, "−2": {"r²SCAN at the core": "4 Sb at 2.55–2.66 Å, 3.0 μB, but not stable while the clean core is neutral, so the core itself may hold these carriers", "r²SCAN in the perfect crystal": "4 Sb at 2.59 Å, 3.0 μB"}, "−3": {"r²SCAN at the core": "4 Sb at 2.60–2.70 Å, 4.0 μB, but not stable while the clean core is neutral, so the core itself may hold these carriers", "r²SCAN in the perfect crystal": "not calculated"}}, "charge_levels": {"about": "Transitions between the charges that count, in eV above the perfect crystal's valence edge, so with no shallow, hydrogen-like ones. HSE06 has only the charges that r²SCAN makes stable, or nearly so, in or near its gap, at the core or in the crystal. The core's are given only within the window in which the clean core stays neutral, as judged by the clean array's bands and by opening a bond to trap two carriers. Here it's narrowed by a deeper trap, which separate runs found by relaxing a guest's charged form without the guest.", "r²SCAN": {"crystal's_gap": 1.52, "in_the_perfect_crystal": {"0/−1": 0.5, "−1/−2": 1.43}, "window": [0.31, 0.63], "at_the_core": "none found", "binding_eV_with_the_Fermi_level_at_the_window's_ends": [0.54, 0.74]}, "HSE06": {"crystal's_gap": 1.79, "in_the_perfect_crystal": {"0/−1": 0.28}, "window": [0.31, 0.85], "at_the_core": "none found", "binding_eV_with_the_Fermi_level_at_the_window's_ends": [0.71, 0.71]}}, "by_place": {"about": "r²SCAN's binding at each unlike place that it relaxed, with the charge 0 there and in the perfect crystal. It leaves out 4 where the defect didn't hold that charge or the other dislocation changed, which may be lower.", "columns": ["x from the core's middle (Å)", "y", "the clean site's volume (% over the crystal's)", "nearest atoms", "binding (eV)"], "rows": [[-2.3, -7.0, -3.5, "4 Sb at 2.59–2.60 Å", 0.05], [-12.3, -10.3, 0.0, "4 Sb at 2.63–2.64 Å", 0.01, "between the dislocations"]]}, "structures_in_r²SCAN": {"about": "Of the main states. Atoms are given in Å from the guest, with z along the line, and at the core y normal to {111}. The crystal's nearest neighbours are 2.68 Å apart. A Löwdin charge depends on its basis, and suits only a comparison of the two places.", "clean_core": {"period_ang": 8.74, "in_8.74_ang_of_line": {"rings_of_3_4_5_or_7_atoms": {"5": 4, "7": 8}, "atoms_without_their_four_usual_neighbours": {"Sb bonded to 3 Al and 1 Sb": 4}}, "shortest_and_longest_bonds_ang": {"Al–Sb": [2.61, 2.79], "Sb–Sb": [2.9, 2.9]}, "least_and_greatest_bond_angle_deg": [95, 133]}, "at_the_core": {"ang_from_the_core's_middle": 0.8, "side": "level with its middle", "clean_site's_Voronoi_volume_percent_over_the_crystal's": 1.9, "clean_site's_neighbours": {"Sb": 4}, "electron's_potential_energy_at_the_clean_site_over_the_far_atoms'_eV": -0.53, "nearest_atoms": "4 Sb at 2.65–2.67 Å", "ang_off_its_site": 0.11, "host_atoms_that_moved_over_0.3_bonds": 0, "Lowdin_charge_e": 0.87, "moment_added_to_the_cell_muB": 4.0, "guest's_Hirshfeld_moment_muB": 3.36, "charge_correction_eV": 0.06, "atoms": ["Fe 0.00 0.00 0.00", "Sb 1.37 -1.13 -1.96", "Sb 0.19 -1.17 2.37", "Sb -2.35 -1.08 -0.61", "Sb 0.83 2.50 -0.46", "Al -0.45 3.37 1.72", "Al -3.63 -0.11 1.49", "Al 0.70 -3.79 1.87", "Sb 4.06 -1.18 -0.82", "Sb -3.08 2.54 1.64", "Al -0.44 3.42 -2.64", "Al -3.40 -0.10 -2.82", "Sb -2.43 -1.20 3.60", "Al 1.66 -0.06 4.27", "Al 0.92 -3.74 -2.53", "Al -2.80 -3.71 -0.54", "Al 1.68 -0.05 -4.43", "Sb 0.96 2.54 3.95"]}, "in_the_perfect_crystal": {"nearest_atoms": "4 Sb at 2.63 Å", "ang_off_its_site": 0.01, "host_atoms_that_moved_over_0.3_bonds": 0, "Lowdin_charge_e": 0.89, "moment_added_to_the_cell_muB": 4.0, "guest's_Hirshfeld_moment_muB": 3.39, "charge_correction_eV": 0.06, "atoms": ["Fe 0.00 0.00 0.00", "Sb -2.49 -0.87 0.00", "Sb 1.25 -0.88 -2.14", "Sb 1.25 -0.88 2.14", "Sb -0.01 2.63 0.00", "Al -2.52 -3.53 0.00", "Al 0.03 -0.02 4.34", "Al 0.03 -0.02 -4.34", "Al 2.49 3.55 0.00", "Al -3.78 -0.02 2.15", "Al -1.24 3.57 2.15", "Al -3.78 -0.01 -2.16", "Al -1.24 3.57 -2.16", "Al 1.28 -3.53 -2.20", "Al 1.28 -3.54 2.19", "Al 3.76 -0.02 -2.20", "Al 3.76 -0.02 2.19"]}}, "run_times": ["r²SCAN relaxation of the host alone in the dipole's cell, with a search for lower electronic states, in our DFT code (576 atoms): 659 s on 32 vCPUs (AMD EPYC).", "a search of a defect's sites and shapes, with the learned potential PET-OMat, 2 runs (576 atoms): 126 to 197 s each on 16 vCPUs (AMD EPYC, Intel Xeon).", "r²SCAN relaxation of the defect in the dipole's cell, with a search for lower electronic states, in our DFT code, 20 runs (576 atoms): 67 to 180 s each on one H100.", "relaxations with a learned potential, and not DFT, 9 runs (576 atoms): 3 to 13 s each on one shared H100.", "r²SCAN relaxation of the host after the guest has left, in the dipole's cell, with a search for lower electronic states, in our DFT code, 2 runs (576 atoms): 37 to 54 s each on one H100.", "HSE06 single point of the defect in the dipole's cell, with a search for lower electronic states, in our DFT code, 4 runs (576 atoms): 360 to 1,039 s each on one H100.", "HSE06 single point of the host alone in the dipole's cell, with a search for lower electronic states, in our DFT code (576 atoms): 63 s on one H100.", "r²SCAN relaxation of carriers that the clean core traps, in the dipole's cell, with a search for lower electronic states, in our DFT code, 2 runs (576 atoms): 58 to 95 s each on one H100.", "HSE06 single point of carriers that the clean core traps, in the dipole's cell, with a search for lower electronic states, in our DFT code (576 atoms): 68 s on one H100.", "dielectric-dependent r²SCAN hybrid single point of the defect in the dipole's cell, with a search for lower electronic states, in our DFT code (576 atoms): 375 s on one H100.", "dielectric-dependent r²SCAN hybrid single point of the host alone in the dipole's cell, with a search for lower electronic states, in our DFT code (576 atoms): 90 s on one H100.", "r²SCAN relaxation of the host alone in the perfect supercell, with a search for lower electronic states, in our DFT code (576 atoms): 31 s on one H100.", "r²SCAN relaxation of the defect in the perfect supercell, with a search for lower electronic states, in our DFT code, 7 runs (576 atoms): 60 to 142 s each on one H100.", "HSE06 single point of the defect in the perfect supercell, with a search for lower electronic states, in our DFT code, 3 runs (576 atoms): 250 to 700 s each on one H100.", "HSE06 single point of the host alone in the perfect supercell, with a search for lower electronic states, in our DFT code (576 atoms): 67 s on one H100.", "dielectric-dependent r²SCAN hybrid single point of the defect in the perfect supercell, with a search for lower electronic states, in our DFT code (576 atoms): 560 s on one H100.", "dielectric-dependent r²SCAN hybrid single point of the host alone in the perfect supercell, with a search for lower electronic states, in our DFT code (576 atoms): 93 s on one H100."]}